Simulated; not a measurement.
{"material": "amorphous SiO₂/largely crystalline HfO₂ with an oxide layer of 50% Be and 50% Nb, at 10.9×10¹⁴ cations/cm²", "family": "thinner and thicker dipole layers between amorphous silica and largely crystalline hafnia", "design": {"dopant": "Nb", "codopant": "Be", "share": 50, "cations": 12}, "added_cations_1e14_per_cm2": {"Be": 5.44, "Nb": 5.44}, "method": "Learned potentials made this structure. NEP89 quenched the two films, and PET-MAD relaxed them, and then, with every mass set to 25 u, melted the middle of the stack at 5000 K, held it at 3200 K for 4.5 ps, cooled it to 1400 K in 9 ps and then to 100 K, and relaxed it. r²SCAN at 500 eV (PAW, Γ point, dipole correction) then relaxed it for up to 12 steps, towards 0.12 eV/Å. Atoms tagged 0 stayed where the potentials put them, and those tagged 2 moved as one body. The undoped stacks' and crystalline oxides' values were calculated beforehand in the DFT code, with the same PAW files. A threshold shift is the vacuum step of a blank, which is the same stack with a layer of HfO₂, less this stack's. The blank's layer has as many cations as this one. What HSE06 adds to the blank is taken from a blank with eight. No cell was tested for whether bonds still join the silica to the hafnia.", "check_against_measurements": "At this dose the method failed its check. With La, Al and Y, mean shifts from the blank were 0.37 V off, where predicting no shift gives 0.29, though the three came out in the measured order. From the stack with no layer, which wasn't the check's zero, they were 0.20 V off. The measured values were interpolated or scaled from other doses, and the other elements and quantities are unchecked at this one. No measured shift was compared for Be. No measured shift was compared for Nb.", "limits": "There is no silicon channel, gate metal or fixed charge, and the layer was put at the interface by hand. The potentials have no explicit long-range electrostatics. PET-MAD's energies favour large dipoles more than r²SCAN's do, so it probably exaggerates differences between layers. The slab's free faces can set its gap. The melt's height is fixed by an assumed volume for each oxide, which the added thickness mostly repeats.", "note": "This is one small glass. Its step scatters from glass to glass by 0.6 to 1.2 V, depending on the layer, so only the mean of many is a prediction. A state's shares are as the DFT code divides it among the atoms, and another division would give other shares.", "zero_of_the_shifts": "The blank only adds HfO₂ to HfO₂, which should shift nothing, yet its vacuum step lies 0.41 ± 0.05 V from that of the stack with no layer, for an unknown cause. So the zero of these shifts is unsure by about that much, and those from the blank were mostly more negative than the measured ones. This layer's mean shift is negative from the blank and positive from the stack with no layer, so the calculation doesn't show which way it moves a threshold.", "threshold_shift_of_all_cells_V": {"mean": -0.128, "standard_error": 0.07, "cells": 126, "mean_from_the_stack_with_no_layer": 0.292}, "r2SCAN": {"vacuum_step_hafnia_less_silica_eV": -1.771, "slab_gap_eV": 3.665, "highest_filled_state_shares": {"Si": 0.02, "O": 0.95, "Hf": 0.0, "Be": 0.01, "Nb": 0.01}, "lowest_empty_state_shares": {"Si": 0.01, "O": 0.3, "Hf": 0.03, "Be": 0.0, "Nb": 0.67}, "threshold_shift_V": 0.317, "largest_force_left_eV_per_angstrom": 0.174, "dopants": {"Be": {"effective_coordination_number": 3.24, "oxygen_bond_angstrom": 1.574, "share_of_its_oxygens_on_Si": 0.28, "share_of_its_oxygens_on_Hf": 0.61}, "Nb": {"effective_coordination_number": 4.48, "oxygen_bond_angstrom": 1.897, "share_of_its_oxygens_on_Si": 0.29, "share_of_its_oxygens_on_Hf": 0.29}}, "Si_O_Si_bridges": 42, "oxygens_on_one_Si": 12, "O_O_bonds": 0}, "structure_from_the_learned_potentials": {"cell_angstrom": [10.5, 10.5, 30.0], "elements": "Si O O O O Si O Si O O O O O O O O Si O O O O Si Si O Si Si Si Si O O O O O O O O O Si O O O Si Si O O O Si O Si Si Si Si O O Si O O O O O O O Si Si O O Si Si O Si O O O O O O O Hf O O O O O O Hf Hf Hf Hf Hf Hf Hf O O Hf Hf Hf Hf Hf Hf Hf Hf Hf Hf O O O O O Hf O O O Hf O O Hf O O O O O O O O O O O O O Hf O O Hf O O O O O Hf O O O O O O Be O O O Be O Nb O Nb O Nb O Nb O O Be O O O Be O Nb O O O Be O Be O O Nb O", "tags": "000001100110010111111111100010001000000110111110011101001001010011111110221112121112121112222121111112212212211121221112221222122211222211122112111111111111111111111111111111111", "positions_angstrom": [[9.438, 1.567, 7.42], [3.667, 6.087, 7.58], [10.252, 8.343, 5.8], [7.912, 2.169, 7.573], [0.241, 3.894, 8.701], [0.482, 5.523, 14.779], [4.409, 3.451, 13.537], [0.986, 3.529, 7.328], [6.335, 0.138, 7.334], [7.025, 2.212, 11.618], [4.782, 0.705, 11.56], [3.45, 8.221, 9.103], [4.907, 9.695, 5.443], [10.18, 0.375, 11.299], [9.073, 8.654, 8.299], [1.177, 2.157, 10.974], [1.456, 5.34, 12.011], [8.041, 9.566, 12.843], [0.254, 5.181, 10.992], [3.008, 8.39, 14.355], [5.261, 1.771, 17.24], [5.203, 7.05, 11.326], [8.127, 3.413, 11.728], [1.067, 4.791, 13.466], [9.867, 4.818, 9.699], [6.342, 1.71, 7.69], [2.511, 9.424, 8.513], [1.383, 8.343, 6.003], [6.635, 7.506, 11.874], [2.467, 2.821, 7.45], [5.47, 8.047, 7.383], [5.261, 2.635, 6.874], [7.681, 4.603, 12.748], [9.355, 0.16, 6.639], [1.267, 4.969, 6.654], [10.402, 2.577, 6.564], [9.43, 6.233, 9.04], [3.481, 10.419, 5.854], [10.253, 1.352, 8.814], [1.866, 10.46, 9.554], [5.274, 6.65, 9.72], [2.72, 5.62, 6.333], [4.23, 4.237, 12.103], [8.559, 4.007, 10.269], [5.913, 1.709, 9.261], [4.207, 8.261, 11.663], [0.114, 1.719, 12.167], [7.583, 8.795, 6.054], [6.082, 9.27, 6.519], [5.608, 1.924, 10.824], [8.088, 8.112, 12.093], [9.708, 7.781, 9.502], [2.229, 6.995, 5.569], [0.693, 8.015, 10.04], [9.071, 9.065, 6.71], [2.196, 9.582, 5.284], [9.401, 2.727, 12.423], [1.453, 8.596, 7.609], [3.56, 4.339, 5.666], [8.747, 8.287, 10.68], [3.37, 10.364, 7.495], [1.908, 7.57, 17.269], [4.518, 7.212, 8.392], [3.714, 2.834, 6.353], [8.578, 7.418, 16.729], [7.072, 6.267, 14.784], [7.41, 6.411, 16.377], [8.22, 5.749, 13.767], [1.797, 6.938, 12.212], [0.651, 0.883, 10.05], [4.833, 3.328, 10.926], [3.457, 1.497, 5.424], [0.334, 9.833, 22.689], [3.838, 2.059, 22.897], [0.958, 7.068, 14.748], [8.155, 2.101, 16.947], [7.834, 8.165, 19.134], [7.337, 0.587, 24.278], [7.34, 1.162, 19.101], [7.332, 9.833, 22.691], [1.149, 4.742, 16.015], [5.646, 0.625, 20.913], [6.91, 3.57, 18.882], [5.584, 6.994, 24.709], [7.489, 4.579, 20.614], [3.836, 0.585, 24.277], [6.865, 0.565, 17.089], [7.36, 9.991, 20.39], [2.13, 7.264, 19.269], [2.085, 8.424, 23.174], [9.086, 3.177, 23.193], [9.083, 4.551, 24.663], [2.086, 1.737, 24.713], [5.636, 7.76, 18.98], [5.585, 8.424, 23.173], [9.508, 1.203, 18.405], [3.576, 4.637, 20.599], [5.395, 2.007, 19.41], [5.535, 4.888, 17.989], [0.28, 4.717, 20.621], [4.011, 9.877, 20.582], [7.334, 5.843, 24.288], [3.834, 5.844, 24.288], [3.725, 8.573, 19.064], [9.084, 6.993, 24.709], [5.584, 9.798, 24.64], [5.652, 8.55, 20.959], [2.083, 4.551, 24.662], [5.586, 3.176, 23.194], [6.015, 9.724, 18.519], [0.153, 7.945, 19.435], [2.017, 3.455, 21.021], [0.334, 5.843, 24.287], [2.013, 2.534, 18.26], [3.833, 4.584, 22.708], [0.336, 0.587, 24.277], [9.231, 0.484, 20.35], [0.654, 9.847, 15.204], [4.992, 4.249, 16.128], [0.334, 4.585, 22.707], [5.585, 4.552, 24.662], [7.335, 4.586, 22.707], [2.141, 8.876, 20.988], [0.335, 2.062, 22.898], [9.088, 9.796, 24.642], [2.084, 6.993, 24.707], [3.19, 0.568, 14.057], [3.835, 7.307, 22.892], [0.334, 7.307, 22.89], [9.085, 8.422, 23.174], [0.306, 1.857, 16.544], [9.168, 3.458, 21.084], [2.087, 3.176, 23.194], [9.086, 1.736, 24.715], [7.335, 7.306, 22.891], [7.337, 2.061, 22.899], [2.028, 6.031, 20.913], [5.546, 3.495, 21.08], [0.244, 9.64, 20.545], [5.588, 1.736, 24.716], [2.086, 9.798, 24.642], [6.347, 5.951, 19.732], [9.012, 8.607, 21.147], [3.83, 9.832, 22.689], [3.976, 6.106, 19.044], [2.283, 0.948, 18.459], [1.146, 5.187, 18.765], [7.128, 9.618, 15.658], [6.186, 1.494, 14.777], [1.976, 7.472, 13.661], [9.685, 3.417, 18.428], [2.031, 8.814, 15.938], [8.82, 10.053, 17.597], [3.663, 9.931, 12.62], [3.562, 0.91, 19.419], [4.623, 2.687, 15.296], [7.55, 4.913, 17.025], [1.496, 1.124, 15.273], [8.886, 7.002, 12.973], [0.878, 0.339, 18.996], [1.5, 8.206, 11.285], [4.889, 5.702, 12.178], [2.53, 10.461, 16.788], [1.977, 9.5, 12.039], [9.093, 7.47, 19.97], [2.828, 2.52, 15.71], [6.753, 10.298, 14.038], [2.726, 4.49, 11.583], [5.963, 6.83, 17.148], [4.234, 3.642, 18.941], [8.517, 8.535, 17.734], [0.748, 1.6, 13.631], [8.065, 3.527, 17.633], [5.302, 9.37, 13.694], [9.395, 5.225, 14.768], [0.884, 3.71, 17.561], [9.106, 5.918, 20.375]]}, "structure_after_r2SCAN": {"cell_angstrom": [10.5, 10.5, 30.0], "elements": "Si O O O O Si O Si O O O O O O O O Si O O O O Si Si O Si Si Si Si O O O O O O O O O Si O O O Si Si O O O Si O Si Si Si Si O O Si O O O O O O O Si Si O O Si Si O Si O O O O O O O Hf O O O O O O Hf Hf Hf Hf Hf Hf Hf O O Hf Hf Hf Hf Hf Hf Hf Hf Hf Hf O O O O O Hf O O O Hf O O Hf O O O O O O O O O O O O O Hf O O Hf O O O O O Hf O O O O O O Be O O O Be O Nb O Nb O Nb O Nb O O Be O O O Be O Nb O O O Be O Be O O Nb O", "tags": "000001100110010111111111100010001000000110111110011101001001010011111110221112121112121112222121111112212212211121221112221222122211222211122112111111111111111111111111111111111", "positions_angstrom": [[9.438, 1.567, 7.42], [3.667, 6.087, 7.58], [10.252, 8.343, 5.8], [7.912, 2.169, 7.573], [0.241, 3.894, 8.701], [0.648, 5.302, 14.74], [4.305, 3.556, 13.568], [0.986, 3.529, 7.328], [6.335, 0.138, 7.334], [7.094, 2.176, 11.636], [4.958, 0.56, 11.569], [3.45, 8.221, 9.103], [4.907, 9.695, 5.443], [10.176, 0.332, 11.314], [9.073, 8.654, 8.299], [1.212, 2.085, 11.067], [1.484, 5.237, 11.931], [8.009, 9.498, 12.887], [0.207, 5.106, 11.014], [3.042, 8.274, 14.142], [5.628, 1.737, 17.55], [5.303, 6.961, 11.286], [8.195, 3.373, 11.747], [1.244, 4.623, 13.404], [9.844, 4.804, 9.688], [6.342, 1.71, 7.69], [2.511, 9.424, 8.513], [1.383, 8.343, 6.003], [6.744, 7.369, 11.843], [2.467, 2.821, 7.45], [5.47, 8.047, 7.383], [5.261, 2.635, 6.874], [7.754, 4.564, 12.779], [9.355, 0.16, 6.639], [1.267, 4.969, 6.654], [10.402, 2.577, 6.564], [9.43, 6.233, 9.04], [3.481, 10.419, 5.854], [10.253, 1.352, 8.814], [1.845, 10.467, 9.53], [5.319, 6.618, 9.675], [2.72, 5.62, 6.333], [4.223, 4.193, 12.049], [8.553, 3.979, 10.272], [5.954, 1.69, 9.268], [4.323, 8.165, 11.65], [0.149, 1.615, 12.258], [7.583, 8.795, 6.054], [6.082, 9.27, 6.519], [5.694, 1.826, 10.843], [8.149, 8.063, 12.121], [9.721, 7.777, 9.492], [2.229, 6.995, 5.569], [0.726, 7.962, 9.972], [9.071, 9.065, 6.71], [2.196, 9.582, 5.284], [9.471, 2.69, 12.447], [1.453, 8.596, 7.609], [3.56, 4.339, 5.666], [8.827, 8.288, 10.722], [3.37, 10.364, 7.495], [2.323, 7.419, 17.306], [4.518, 7.212, 8.392], [3.714, 2.834, 6.353], [8.858, 7.342, 16.808], [7.278, 6.193, 14.897], [7.69, 6.326, 16.476], [8.351, 5.685, 13.793], [1.79, 6.838, 12.135], [0.638, 0.877, 10.073], [4.827, 3.167, 10.994], [3.457, 1.497, 5.424], [0.752, 9.81, 22.863], [4.256, 2.037, 23.071], [1.139, 6.847, 14.741], [8.441, 2.0, 17.068], [8.214, 8.074, 19.286], [7.755, 0.564, 24.452], [7.72, 1.095, 19.271], [7.751, 9.81, 22.864], [1.303, 4.541, 15.994], [6.064, 0.537, 21.09], [7.3, 3.535, 19.036], [6.003, 6.971, 24.882], [7.886, 4.538, 20.767], [4.254, 0.563, 24.45], [7.125, 0.492, 17.289], [7.748, 9.913, 20.552], [2.5, 7.23, 19.315], [2.503, 8.402, 23.347], [9.504, 3.155, 23.367], [9.502, 4.529, 24.836], [2.505, 1.714, 24.887], [5.981, 7.667, 19.157], [6.004, 8.401, 23.347], [9.828, 1.108, 18.498], [3.995, 4.654, 20.776], [5.813, 1.978, 19.635], [5.857, 4.786, 18.102], [0.686, 4.706, 20.778], [4.398, 9.82, 20.761], [7.753, 5.821, 24.462], [4.253, 5.821, 24.461], [4.081, 8.539, 19.219], [9.503, 6.97, 24.882], [6.002, 9.775, 24.814], [6.03, 8.47, 21.132], [2.501, 4.529, 24.836], [6.004, 3.153, 23.368], [6.371, 9.641, 18.725], [0.547, 7.958, 19.539], [2.437, 3.452, 21.186], [0.753, 5.82, 24.46], [2.4, 2.659, 18.433], [4.251, 4.561, 22.882], [0.754, 0.564, 24.45], [9.594, 0.393, 20.478], [0.722, 9.659, 15.399], [5.139, 4.226, 16.284], [0.752, 4.562, 22.88], [6.003, 4.529, 24.836], [7.754, 4.563, 22.881], [2.535, 8.859, 21.177], [0.754, 2.039, 23.072], [9.506, 9.774, 24.815], [2.502, 6.97, 24.88], [3.104, 0.517, 13.848], [4.254, 7.285, 23.065], [0.752, 7.284, 23.064], [9.504, 8.4, 23.347], [0.678, 1.693, 16.747], [9.593, 3.437, 21.244], [2.505, 3.153, 23.367], [9.504, 1.713, 24.889], [7.753, 7.284, 23.064], [7.755, 2.039, 23.073], [2.403, 6.014, 20.987], [5.997, 3.449, 21.275], [0.641, 9.607, 20.725], [6.006, 1.714, 24.889], [2.504, 9.776, 24.815], [6.673, 5.87, 19.925], [9.426, 8.54, 21.316], [4.249, 9.809, 22.862], [4.342, 6.065, 19.155], [2.548, 1.322, 19.166], [1.391, 5.16, 18.84], [7.256, 9.712, 15.698], [6.155, 1.567, 14.706], [2.026, 7.314, 13.562], [9.977, 3.326, 18.508], [2.176, 8.528, 15.843], [9.138, 9.953, 17.719], [3.719, 9.81, 12.561], [3.892, 0.998, 19.829], [4.733, 2.778, 15.244], [7.837, 4.808, 17.09], [1.671, 0.861, 15.312], [8.969, 6.969, 13.011], [1.271, 0.444, 19.28], [1.534, 8.114, 11.208], [4.971, 5.608, 12.111], [2.99, 10.108, 16.305], [2.06, 9.394, 11.903], [9.488, 7.438, 20.12], [3.077, 2.274, 15.784], [6.758, 10.311, 14.07], [2.775, 4.484, 11.395], [6.294, 6.75, 17.313], [4.627, 3.612, 19.188], [8.843, 8.437, 17.858], [0.675, 1.4, 13.767], [8.376, 3.43, 17.747], [5.305, 9.365, 13.819], [9.558, 5.08, 14.706], [1.148, 3.66, 17.653], [9.506, 5.892, 20.527]]}, "run_times": ["melt and quench of 2 cells with the learned potential PET-MAD, 64 runs (177 atoms): 2,100 to 5,420 s each on 4 vCPUs (AMD EPYC, Intel Xeon).", "r²SCAN relaxation, 127 runs (177 atoms): 115 to 738 s each on 16 vCPUs (AMD EPYC, Intel Xeon).", "HSE06 single point, 4 runs (177 atoms): 435 to 541 s each on 16 vCPUs (AMD EPYC)."]}